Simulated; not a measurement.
{"formula": "Ru9Zn7Sb8", "space_group": "Fm-3m", "property": "vacancy", "of": {"defect": "Sb vacancy", "site": ["Sb", "8c", 0.25, 0.25, 0.25], "ends_as": "Ru on Sb's site, 4.9 Å from a vacancy of Ru", "charge": 0}, "method": {"name": "r²SCAN supercell, relaxed in a fixed cell", "program": "dft", "known_error": "In 25 pure metals the vacancy's energy was 0.3 eV from the measured one on average and up to 1.1 eV off; no alloy or metallic compound was checked, and of magnetic compounds only two oxides, whose O vacancies were 0.3 and 0.9 eV too high."}, "notes": ["It is in a supercell of 96 atoms that repeats every 11.9 Å.", "In the compound the chemical potential of Sb is at most its element's, and wherever it is lower, the vacancy costs less by as much.", "An element's sites are numbered in the order in which the structure lists them.", "The values leave out spin–orbit coupling."], "values": {"formation_energy_with_its_atom_put_in_its_element_eV": 1.96, "the_same_with_no_atom_moved_eV": 4.39, "element_as": "rhombohedral Sb (space group R-3m)", "change_of_net_moment_muB": 0.0}, "structure": {"cell": {"a": 11.904}, "sites": [["Ru", "4a", 0, 0, 0], ["Ru", "32f", 0.3765, 0.3765, 0.3765], ["Zn", "4b", 0.5, 0.5, 0.5], ["Zn", "24d", 0, 0.25, 0.25], ["Sb", "8c", 0.25, 0.25, 0.25], ["Sb", "24e", 0.2263, 0, 0]], "relaxed_in": "r²SCAN", "starting_structure": "a measured one from the Crystallography Open Database"}, "ground_state": {"method": "r²SCAN", "program": "dft", "energy_above_hull_meV_per_atom": 0, "magnetic_order": "none"}, "notes_on_the_results": {"notes": ["Of the sites that DFT relaxed, the cheapest is Sb1.", "Relaxing moves the nearest atoms: 4 Ru by 0.11 Å inwards on average; 6 Zn by 0.04 Å inwards on average. One Ru atom moves into the empty site and leaves its own, so the defect is an antisite, 4.9 Å from a vacancy of Ru. The distances that shorten by 0.4 Å or more, to under 3.6 Å, are 1 Ru–Ru from 5.18 to 2.43 Å, 2 Ru–Ru from 6.67 to 2.50 Å, 2 Ru–Zn from 4.92 to 2.92 Å, 2 Ru–Zn from 6.49 to 2.94 Å and 1 Ru–Zn from 7.72 to 2.95 Å.", "A learned potential (PET-OMat) gave DFT its first guesses, and found no other low minimum by pushing the atoms around this vacancy. The potential also relaxed nearby atoms of other elements into the empty site. Only its lowest result was a further starting structure for DFT, with one Ru moved in from 4.9 Å away, though the nearest Ru lies at 2.6 Å. That led to the lowest form. A form with the site still empty could persist behind a barrier, which wasn't calculated. Such a starting structure might lower another site too. Such a search can miss a still lower form. Also relaxed: Sb2, 2.26 eV higher (its largest move is Zn's 0.21 Å); Sb1 from its first guess, 2.30 eV higher (its largest move is Zn's 0.09 Å). Part of that comparison is only on the relaxation's coarser k-points."]}, "run_times": {"this_property": ["The learned potential PET-OMat, relaxations of a supercell with a vacancy (95 atoms, 2 defect positions): 80 s on 16 vCPUs (AMD EPYC).", "r²SCAN relaxation in a fixed cell, 4 runs (95 atoms, 3×3×3 k-mesh): from 56 s (4 steps) to 3.0 min (spin-polarised, 4 steps) on 16 vCPUs (AMD EPYC), summing to 8.3 min.", "r²SCAN single point, 11 runs: from 16 s (24 atoms, 500 k-points) to 7.8 min (95 atoms, 3×3×3 k-mesh, spin-polarised) on 16 vCPUs, summing to 40 min.", "r²SCAN single point (24 atoms, 108 k-points): 20 s on 4 vCPUs (AMD EPYC).", "r²SCAN relaxation in a fixed cell, 2 runs (3×3×3 k-mesh): 3.6 min (96 atoms, 4 steps) and 7.0 min (95 atoms, 6 steps) on 16 vCPUs (Intel Xeon).", "r²SCAN single point, 3 runs (95 atoms): from 20 min (5×5×5 k-mesh) to 23 min (3×3×3 k-mesh, spin-polarised) on 16 vCPUs (Intel Xeon), summing to 65 min.", "r²SCAN single point (95 atoms, 3×3×3 k-mesh): 6.2 min on 4 vCPUs (Intel Xeon).", "Together these used 34 vCPU-hours.", "Its runs, timed or not, include those on the perfect crystal, but not any shared ones behind its element's energy.", "Besides those, the learned potential PET-OMat, relaxations with an atom of another element moved into the empty site: 21 min on 16 vCPUs (AMD EPYC), for 64 vacancies at once."]}}